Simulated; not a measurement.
{"formula": "Ba2YGeS5", "space_group": "Cmc2_1", "property": "band gap", "method": {"name": "HSE06, without phonons or spin–orbit coupling", "program": "dft", "known_error": "In our tests HSE06 closed several narrow gaps, of up to 0.3 eV, and an optical one of 0.75 eV. A zero can also be false where the real crystal has a lower symmetry."}, "notes": ["The calculation keeps the crystal's symmetry, so it could miss a gap that needs orbitals or charges to order, or atoms to pair."], "structure": {"cell": {"a": 4.294, "b": 17.641, "c": 12.523}, "sites": [["Ba", "4a", 0, 0.1187, 0], ["Ba", "4a", 0, 0.1277, 0.3574], ["Y", "4a", 0, 0.2023, 0.6596], ["Ge", "4a", 0, 0.4472, 0.2509], ["S", "4a", 0, 0.04, 0.6753], ["S", "4a", 0, 0.2997, 0.0229], ["S", "4a", 0, 0.319, 0.309], ["S", "4a", 0, 0.3495, 0.6774], ["S", "4a", 0, 0.4983, 0.9129]], "relaxed_in": "r²SCAN+rVV10", "starting_structure": "a calculated one from the Alexandria database"}, "values": {"band_gap_eV": 0.0}, "ground_state": {"method": "r²SCAN+rVV10", "program": "dft", "energy_above_hull_meV_per_atom": 71, "band_gap_eV": 0.0, "magnetic_order": "none"}, "run_times": {"this_property": ["HSE06 single point with band energies (18 atoms, 60 k-points, bands at 8 k-points): 6.3 min on 32 vCPUs (AMD EPYC)."]}}